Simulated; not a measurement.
{"formula": "LiCaPdF6", "space_group": "P4_2nm", "property": "Bader charges", "method": {"name": "r²SCAN, with Bader's analysis of the density", "program": "our DFT code", "known_error": "In our tests on over 100 crystals, our DFT code's and VASP's mean charges of an element differed by 0.01 e in the median, and by about 0.3 e at most, in perchlorates, where our DFT code's match a calculation with all the electrons."}, "notes": ["Sites are numbered by element in the order of the structure's list, and are given only where an element's atoms differ by 0.05 e or more.", "A Bader charge is not an oxidation state: in a salt it's usually smaller, and in an alloy it also counts how the atoms share the space.", "Our own script averages the atoms' charges, and gives any maximum of the density on a bond between two like atoms of a non-metal or metalloid to those atoms.", "The remaining notes are on the crystal's structure and ground state.", "r²SCAN can choose the wrong magnetic order, or give one to a crystal that really has none."], "caution": "The crystal's structure or ground state is in some doubt; see the notes after the results.", "structure": {"cell": {"a": 4.852, "c": 9.979}, "sites": [["Li", "2a", 0, 0, 0], ["Ca", "2a", 0, 0, 0.3482], ["Pd", "2a", 0, 0, 0.6777], ["F", "4c", 0.1818, 0.1818, 0.8451], ["F", "4c", 0.2061, 0.2061, 0.5235], ["F", "4c", 0.2184, 0.2184, 0.1744]], "relaxed_in": "r²SCAN", "starting_structure": "a calculated one from the Alexandria database"}, "values": {"mean_charges_e": {"Li": 0.93, "Ca": 1.69, "Pd": 1.63, "F": -0.71}, "charges_of_unlike_sites_e": {"F1": -0.74, "F2": -0.73, "F3": -0.66}, "mean_basin_volumes_Å3": {"Li": 3.3, "Ca": 11.7, "Pd": 12.4, "F": 15.0}}, "ground_state": {"method": "r²SCAN", "program": "our DFT code", "energy_above_hull_meV_per_atom": 69, "magnetic_order": "ferromagnetic", "kind_of_order_is_decided_in_this_method": false}, "notes_on_the_results": {"notes": ["The remaining notes are on the crystal's structure and ground state.", "The magnetic order is undecided, since the lowest states are too close to rank with confidence.", "Without a U, the gap in r²SCAN of a compound with moments on an open d shell can be several times too narrow."]}, "run_times": {"this_property": ["Our DFT code, r²SCAN single point with Bader charges (18 atoms, 200 k-points, spin-polarised): 37 s on 16 vCPUs (Intel Xeon)."]}}